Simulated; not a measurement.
{"subject": "Diffusion of one Cr adatom on monolayer 1T-ZrS₂", "series": ["Adatoms on monolayer 1T-ZrS₂, in which the adatom changes", "Cr adatoms on free-standing monolayers, in which the monolayer changes"], "substrate": "The cell has Zr₁₆S₃₂ and one adatom, in 14.71 × 14.71 Å at 60°, and is 18.4 Å high. The sheet is free-standing, with no atom held, and its unstrained r²SCAN+rVV10 lattice constant is 3.678 Å. The clean slab was relaxed in each semilocal method, also from one random shake, which found nothing lower by over 0.02 eV.", "method": {"r²SCAN+rVV10": "Plane-wave PAW in the DFT code, with a cutoff of 510 eV (the middle of a smooth one), 2 × 2 k-points centred on Γ, Gaussian smearing of 0.01 eV extrapolated to zero, and a dipole correction. Spin is collinear, with a free moment. Each site and saddle is converged to 0.03 eV/Å on DFT's own forces, and each saddle's DFT curvature along its path is negative or nearly zero, unless a doubt says otherwise. Forces had an SCF tolerance of 1e-6 eV an atom, which is looser than the default. Each energy had the default, and the program's search for lower electronic states.", "rev-vdW-DF2": "Converged in the same way at its own lattice constant (-0.4%), with a cutoff of 420 eV. Its points began at r²SCAN+rVV10's, and it had no search of its own for other sites or paths.", "PBEsol": "Converged in the same way at its own lattice constant (-1.2%), with a cutoff of 420 eV. Its points began at r²SCAN+rVV10's, and it had no search of its own for other sites or paths.", "HSE06+D3(BJ)": "Single points on r²SCAN+rVV10's structures, at 420 eV, with the search for lower electronic states. D3 has its published weights, under which its coefficients can jump along a path, so the barriers are HSE06's without it. Only each route's highest saddle was repeated.", "search": "The learned potential PET-OMat-S v1.0.0, corrected to this case's 12 r²SCAN+rVV10 points, proposed the structures. From 8 unlike places it found 2 sites and traced 2 paths between sites. Exchange with the surface's atoms isn't covered. Every energy here is DFT's, but which sites a saddle joins, and the stability of each point in other directions, rest on that corrected potential.", "left_out": "The energies have no zero-point or thermal part, and no spin–orbit coupling. The cell is neutral, and the surface has no defects but those named."}, "known_errors": ["Against 87 measured barriers on flat faces, mostly of metals, r²SCAN+rVV10's median error is 26% (0.08 eV), more often too high than too low, which misses our mark of 20%. Between cases that share an adatom or a substrate and differ by over 0.1 eV, it has the right order in 169 of 186 pairs, with a mean error of 47% of the mean difference. The measurements have errors too, and those of different laboratories sometimes differ severalfold. Only 9 of them aren't on metals (Ge(001), Si(001), TiO2(110), graphene), and there the median error is 31% (0.09 eV), or 26% in PBEsol.", "Against 26 measured adsorption energies of metal atoms, nearly all on metals, r²SCAN+rVV10's median error is 26% (0.53 eV; always guessing the measured median gives 15%), and it binds too strongly in 21. That misses our mark of 10%.", "A harder search from other starts, begun on another potential, was made for 10 random cases of this sort. It changed 1 of 8 barriers by over 0.03 eV (+0.03 eV), and 1 more had a value in only one of the searches. Rearranged structures are only met by chance, and it met one over 0.1 eV below the usual search's lowest in none of those cases. In one its lowest site was 0.4 eV (15%) higher.", "In 5 random cases on sheets, a wider cell changed barriers by a mean of 0.01 eV (2% of their mean size) and at most 0.02 eV, and adsorption energies by a mean of 0.03 eV (1% of their mean size) and at most 0.08 eV. In 1 case the larger cell gave no barrier."], "meanings": "An adsorption energy is from the clean slab and the free atom, and is negative where the atom binds. A barrier for hopping is the highest saddle on the lowest route that was found from the adatom's lowest site to a copy of it, less that site's energy. A structure counts as rearranged, and not as a site, if an atom of the slab has left its place, or if the adatom lies over 2 Å below where it would touch the slab from above (by covalent radii).", "doubts": ["Some of these results are doubtful; see the notes after them."], "energies_eV": {"barrier for hopping, in the easiest direction": {"r²SCAN+rVV10": 0.634, "HSE06": 0.445}, "adsorption energy": {"r²SCAN+rVV10": -2.808, "HSE06+D3(BJ)": -2.648}}, "agreement_between_methods": ["The barrier for hopping spans 0.461 eV among these 4 methods, or 68% of their mean size.", "The adsorption energy spans 0.905 eV among these 4 methods, or 30% of their mean size.", "They agree on the sign of each energy that more than one of them gives."], "rates_per_second": {"about": "At 25, 100, 250 and 400 °C, for crossing one copy of that saddle from the site that its barrier counts from, by transition-state theory with no tunnelling or recrossing. Every method takes r²SCAN+rVV10's prefactors, which treat the adatom alone, on a held slab, as a quantum harmonic oscillator. The prefactors haven't been checked against measurements, and an error of 0.1 eV in a barrier changes a rate 49-fold at 25 °C and 5.6-fold at 400 °C.", "hopping, in the easiest direction": {"prefactor": "5.2e12, 5.1e12, 5.1e12, 5.1e12 (from vibrations of 4.2, 6.1 and 6.2 THz at the site, and 5.0 and 6.4 THz across the saddle)", "r²SCAN+rVV10": "9.9e1, 1.4e4, 4.0e6, 9.1e7", "rev-vdW-DF2": "2.1e0, 6.4e2, 4.4e5, 1.6e7", "PBEsol": "2.5e-3, 3.0e0, 9.5e3, 8.3e5", "HSE06": "1.6e5, 5.0e6, 2.6e8, 2.4e9", "fastest_over_slowest": "6.2e7, 1.7e6, 2.8e4, 2.8e3"}}, "routes_in_r²SCAN+rVV10": {"barrier for hopping, in the easiest direction": "Routes of this height span the whole plane. On the corrected potential one of them has 2 moves, of 2.1 and 2.1 Å, and advances by (1.8, 3.2) Å."}, "sites_and_saddles_in_r²SCAN+rVV10": {"lowest site": {"place": "the site above a chalcogen of the lower plane", "nearest_neighbours_A": "3 S at 2.33, 3 Zr at 3.19", "height_over_the_clean_slab's_outermost_atom_A": 0.86, "most_displaced_atom_of_the_slab": "S, by 0.08 Å", "adatom's_Bader_charge_e": 0.99, "adatom's_Hirshfeld_moment_muB": 3.94, "cell's_moment_muB": 4.0, "atoms_around_the_adatom_A": "Cr 0.00 0.00 0.00; S -1.89 -1.09 -0.81; S 1.89 -1.09 -0.81; S 0.00 2.18 -0.81; Zr -1.87 1.08 -2.34; Zr 0.00 -2.16 -2.34; Zr 1.87 1.08 -2.34; S 0.00 0.00 -3.73"}, "saddle of the hop": {"energy_over_the_lowest_site_eV": 0.634, "place": "1.0 Å from the site above Zr", "nearest_neighbours_A": "2 S at 2.32, 1 Zr at 3.05", "height_over_the_clean_slab's_outermost_atom_A": 1.29, "most_displaced_atom_of_the_slab": "Zr, by 0.15 Å", "adatom's_Bader_charge_e": 0.92, "adatom's_Hirshfeld_moment_muB": 4.35, "cell's_moment_muB": 4.02, "adatom's_rough_share_of_the_motion_along_the_path": 0.93, "atoms_around_the_adatom_A": "Cr 0.00 0.00 0.00; S 1.04 1.62 -1.30; S -0.88 -1.71 -1.30; Zr -0.85 0.49 -2.88; S -2.60 1.50 -1.28; S 2.80 -1.61 -1.27; Zr 2.89 0.48 -2.79; Zr 1.03 -2.74 -2.79"}, "other site 1": {"energy_over_the_lowest_site_eV": 0.359, "place": "the site above Zr", "nearest_neighbours_A": "3 S at 2.41, 1 Zr at 2.92", "height_over_the_clean_slab's_outermost_atom_A": 1.17, "most_displaced_atom_of_the_slab": "Zr, by 0.31 Å", "adatom's_Bader_charge_e": 0.97, "adatom's_Hirshfeld_moment_muB": 4.22, "cell's_moment_muB": 4.5, "atoms_around_the_adatom_A": "Cr 0.00 0.00 0.00; S 0.00 -2.09 -1.20; S -1.81 1.04 -1.20; S 1.81 1.05 -1.20; Zr 0.00 0.00 -2.92; S 0.00 4.21 -1.16; S -3.65 -2.11 -1.16; S 3.65 -2.11 -1.16"}}, "clean_surface": {"band_edges_on_a_Γ_centred_3x3_mesh_from_the_vacuum_eV": {"r²SCAN+rVV10": [-6.8, -5.26], "HSE06+D3(BJ)": [-7.11, -5.08]}, "the_same_at_the_k_points_of_the_adatom's_runs,_which_can_miss_the_edges": {"r²SCAN+rVV10": [-6.8, -5.27], "HSE06+D3(BJ)": [-7.11, -5.08]}}, "free_atom": {"moment_muB": {"r²SCAN+rVV10": 6.0, "rev-vdW-DF2": 6.0, "PBEsol": 6.0, "HSE06+D3(BJ)": 6.0}}, "notes_on_the_results": {"doubts": ["In r²SCAN+rVV10 the lowest site, saddle of the hop and other site 1 have partly filled or nearly touching levels, so the energy and moment there may depend on the cell and the k-mesh, and no polaron was sought.", "For the lowest site and saddle of the hop, the program warned in HSE06+D3(BJ) of excitonic instability.", "For the lowest site, the program warned in HSE06+D3(BJ) of small band overlap.", "For the lowest site and saddle of the hop, the program warned in HSE06+D3(BJ) that the state's uneven filling of the k-points may be an artefact of exact exchange.", "In HSE06+D3(BJ) the lowest site and saddle of the hop have partly filled or nearly touching levels, so the energy and moment there may depend on the cell and the k-mesh, and no polaron was sought."]}, "run_times": ["r²SCAN+rVV10 scan of a sheet's lattice constant in the DFT code (3 atoms): 15 s on 8 vCPUs (AMD EPYC).", "r²SCAN+rVV10 relaxation of a clean slab (48 atoms): 91 s on 16 vCPUs (AMD EPYC).", "search for sites and paths on the learned potential PET-OMat-S v1.0.0 (49 atoms): 66 s on 8 vCPUs (AMD EPYC).", "r²SCAN+rVV10 single points that steer the search in the DFT code, 3 runs (49 atoms): 12 to 18 s each on one H100.", "search for sites and paths on the learned potential PET-OMat-S v1.0.0, corrected to the DFT points so far, 2 runs (49 atoms): 93 to 94 s each on 8 vCPUs (AMD EPYC).", "r²SCAN+rVV10 points that settle a minimum, and its search for lower states, in the DFT code, 2 runs (49 atoms): 34 to 36 s each on one H100.", "r²SCAN+rVV10 points that settle a saddle, and its search for lower states, in the DFT code (49 atoms): 40 s on one H100.", "r²SCAN+rVV10 single point of a clean slab, with the search for lower states, in the DFT code (48 atoms): 120 s on 16 vCPUs (AMD EPYC).", "r²SCAN+rVV10 states of a free atom in the DFT code (1 atoms): 31 s on 8 vCPUs (AMD EPYC).", "r²SCAN+rVV10 single point of a clean slab, for its band edges, in the DFT code (48 atoms): 8 s on one H200.", "r²SCAN+rVV10 single points for the adatom's vibrations in the DFT code, 2 runs (49 atoms): 25 to 28 s each on one H100.", "rev-vdW-DF2 scan of a sheet's lattice constant in the DFT code (3 atoms): 20 s on 8 vCPUs (AMD EPYC).", "rev-vdW-DF2 relaxation of a clean slab, 2 runs (48 atoms): 13 to 60 s each on 16 vCPUs (AMD EPYC).", "rev-vdW-DF2 single point of a clean slab, with the search for lower states, in the DFT code (48 atoms): 45 s on 16 vCPUs (AMD EPYC).", "rev-vdW-DF2 states of a free atom in the DFT code (1 atoms): 19 s on 8 vCPUs (AMD EPYC).", "rev-vdW-DF2 points that settle a minimum, and its search for lower states, in the DFT code (49 atoms): 25 s on one H100.", "rev-vdW-DF2 points that settle a saddle, and its search for lower states, in the DFT code (49 atoms): 33 s on one H100.", "PBEsol scan of a sheet's lattice constant in the DFT code (3 atoms): 11 s on 8 vCPUs (AMD EPYC).", "PBEsol relaxation of a clean slab, 2 runs (48 atoms): 12 to 39 s each on 16 vCPUs (AMD EPYC).", "PBEsol single point of a clean slab, with the search for lower states, in the DFT code (48 atoms): 30 s on 16 vCPUs (AMD EPYC).", "PBEsol states of a free atom in the DFT code (1 atoms): 10 s on 8 vCPUs (AMD EPYC).", "PBEsol points that settle a minimum, and its search for lower states, in the DFT code (49 atoms): 38 s on one H100.", "PBEsol points that settle a saddle, and its search for lower states, in the DFT code (49 atoms): 42 s on one H100.", "HSE06+D3(BJ) single point of a clean slab, with the search for lower states, in the DFT code (48 atoms): 27 s on one H200.", "HSE06+D3(BJ) states of a free atom in the DFT code (1 atoms): 38 s on 8 vCPUs (AMD EPYC 9755).", "HSE06+D3(BJ) single point of a clean slab, for its band edges, in the DFT code (48 atoms): 14 s on one H200.", "HSE06+D3(BJ) single points, with the search for lower states, in the DFT code (49 atoms): 59 s on one H100."]}